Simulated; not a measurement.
{"formula": "Cu2MgSnS4", "space_group": "I-42m", "property": "point defect", "of": {"defect": "Li on Mg's site"}, "method": {"name": "r²SCAN supercell at one k-point, searched from several starting structures in PBEsol, corrected for its size, and set against HSE06's band edges", "program": "VASP 6.6.1, with our DFT code for the band edges and the permittivity, and pydefect 0.10.1 for the correction", "known_error": "Twenty-four acceptors' levels were 0.26 eV from measured ones on average, and mostly too deep; formation energies were 0.5 eV off for Schottky and Frenkel pairs, nearly all in halides, and a like calculation of neutral oxygen vacancies was 0.8 eV off."}, "notes": ["Charges from +1 to −1 were calculated, in a supercell of 48 atoms whose images lie 10.3 Å apart. There, at one mean-value k-point, away from Γ, VASP relaxed eight defect structures with PBEsol, and then, with r²SCAN, the best at each charge that the defect held. A relaxation stops, often at its first step in the second functional, once it is predicted to gain under 4 meV more in the first or 8 meV in the second, and that gain is counted. One that runs out of steps may have up to 50 meV left. The size correction (after Kumagai and Oba) uses a static permittivity of 9.9 to 10.2 by axis.", "Only the nearest neighbours are listed, so longer bonds may be left out.", "The remaining notes are on the crystal's structure and ground state.", "r²SCAN puts Cu's and Ag's filled d levels too high, so such a compound's gap is typically 0.6 to 1.1 eV too narrow, and can close."], "structure": {"cell": {"a": 5.523, "c": 10.813}, "sites": [["Cu", "4d", 0, 0.5, 0.25], ["Mg", "2a", 0, 0, 0], ["Sn", "2b", 0, 0, 0.5], ["S", "8i", 0.2484, 0.2484, 0.3641]], "relaxed_in": "r²SCAN", "starting_structure": "a calculated one, made by putting other elements into a structure from the Materials Project or the Crystallography Open Database and relaxing it with the learned potential PET-OMat"}, "values": {"host_band_gap_eV": 1.48, "stable_charges": [0, -1], "transition_levels": [{"charges": "0/-1", "above_valence_band_eV": 0.11, "below_conduction_band_eV": 1.37, "kind": "shallow acceptor"}], "formation_energy_with_fermi_level_at_valence_band_top_eV": {"0": 0.8, "-1": 0.91}, "formation_energy_with_fermi_level_in_mid_gap_eV": 0.17, "growth_for_these_energies": {"favours_the_defect": "most", "chemical_potentials_from_elements_at_0_K_eV": {"Li": -1.88, "Mg": -2.52}, "in_equilibrium_with": ["the phases into which the crystal would decompose, in its place", "solid MgS from the Materials Project", "solid SnS from the Materials Project", "solid Li₂MgSnS₄ from Alexandria"]}}, "ground_state": {"method": "r²SCAN", "program": "our DFT code", "energy_above_hull_meV_per_atom": 19, "magnetic_order": "none"}, "notes_on_the_results": {"notes": ["Aligned by the mean electrostatic potential, HSE06's valence-band top lies 0.73 eV below r²SCAN's, and its conduction-band bottom 0.11 eV above r²SCAN's, whose gap is 0.64 eV with the supercell's settings. These values leave out spin–orbit coupling, which narrows the ground state's gap by 0.03 eV. Unless it is said below, a deep level stays put while those edges move, so its depth changes by that edge's shift.", "The level (0/−1) is shallow: no deeper state of its hole was found by a search that began in PBEsol, and a hydrogen-like model with a calculated band mass of 0.83 free-electron masses binds it by roughly 0.11 eV.", "At a charge of −1, it has 4 S at 2.42 Å, where Mg had 4 S at 2.45 Å.", "These energies put the crystal 19 meV per atom above its competing phases of other formulas, which is within the functional's error, so it is taken as level with them, which narrows the chemical potentials' range or fixes them.", "With the Fermi level less than 0.57 eV below the conduction-band bottom its energy is below zero, so it would form until it had pushed the Fermi level back."]}, "run_times": {"this_property": ["Our DFT code, HSE06 single point with band energies (8 atoms, 5×5×5 k-mesh, bands at 1 k-point): 47 s on 16 vCPUs (AMD EPYC).", "Our DFT code, r²SCAN single point with band energies (8 atoms, 147 k-points, bands at 4 k-points): 9 s on 4 vCPUs (AMD EPYC).", "Our DFT code, r²SCAN DFPT Γ-point phonons, permittivity and Born charges with their ground state (8 atoms, 245 k-points, 980-point k-mesh for the density and further k-points of its own for the field's response): 80 s on 16 vCPUs (AMD EPYC).", "pydefect, finite-size charge corrections, 7 runs: 1 to 2 s each on 4 vCPUs (Intel Xeon), summing to 10 s.", "Its runs, timed or not, include those on the perfect crystal, and any on an element, but not those behind its hull of competing phases."]}}